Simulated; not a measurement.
{"formula": "MgFe4Sn6", "space_group": "I-42m", "property": "magnetic moments under pressure", "method": {"name": "r²SCAN, from cells of slightly less and more volume with the shape and atoms relaxed, at 0 K", "program": "dft", "known_error": "In our tests of r²SCAN on three strongly magnetic metals, the net moment's fall with pressure was within 12% of the measured one in two of them, but three times too small in YFe₂, and in 29 crystals whose d ln m/d ln V was 1 or more, another meta-GGA found no magnetic order in half, and typically differed by a factor of two in the rest."}, "notes": ["The values leave out spin–orbit coupling.", "The remaining notes are on the crystal's structure and ground state.", "r²SCAN puts the magnetic metals Cr, Fe and Co too low in energy beside many of their compounds, so one that has been made can seem unstable, most of all where that element is among its competing phases. r²SCAN puts grey tin, the reference for Sn, about 0.1 eV per atom too far below white tin, the metal (against the real difference in Mehl et al., arXiv:2010.07168). So a metal's formation energy can be about 0.1 eV too high for each Sn atom, as our fit to measured intermetallics also finds, with a wide scatter. That changes its energy above the hull only where elemental Sn is a competing phase.", "r²SCAN can give a metal moments that are too large, or that the real one lacks, and can choose the wrong order."], "caution": "The crystal's structure or ground state is in some doubt; see the notes after the results.", "structure": {"cell": {"a": 6.72, "c": 9.66}, "sites": [["Mg", "2a", 0, 0, 0], ["Fe", "8i", 0.1601, 0.1601, 0.4343], ["Sn", "4c", 0, 0.5, 0], ["Sn", "8i", 0.1689, 0.1689, 0.7244]], "relaxed_in": "r²SCAN", "starting_structure": "a calculated one from the Open Quantum Materials Database"}, "values": {"log_moment_slope_with_log_volume": 1.46, "hydrostatic_bulk_modulus_GPa": 71.1}, "ground_state": {"method": "r²SCAN", "program": "dft", "energy_above_hull_meV_per_atom": 172, "magnetic_order": "antiferromagnetic"}, "notes_on_the_results": {"notes": ["With 2% less and more volume (steps of 0.02 in ln V), and the shape and atoms relaxed, in the same magnetic order, the pressure changes by +1.49 and −1.35 GPa, which is a bulk modulus of 71.1 GPa. Each 1% of volume changes a by 0.34% and c by 0.32%.", "The integral of the spin density's size, which is 0.99 μB per atom, changes by −3.03% when squeezed and by +2.81% when stretched, so d ln m/d ln V is 1.46.", "The remaining notes are on the crystal's structure and ground state.", "In its magnetic order, a distortion strains the crystal by up to 0.3% and shifts atoms by up to 0.02 Å, which is averaged out in the structure that is given."]}, "run_times": {"this_property": ["r²SCAN relaxation in a fixed cell, 8 runs (22 atoms, 216 k-points, spin-polarised): from 2.2 min (3 steps) to 6.5 min (5 steps) on 16 vCPUs (Intel Xeon), summing to 26 min."]}}